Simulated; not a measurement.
{"formula": "ZrTiO4", "space_group": "P1", "property": "Bader charges", "method": {"name": "r²SCAN, with Bader's analysis of the density", "program": "our DFT code", "known_error": "In our tests on over 100 crystals, our DFT code's and VASP's mean charges of an element differed by 0.01 e in the median, and by about 0.3 e at most, in perchlorates, where our DFT code's match a calculation with all the electrons."}, "notes": ["Sites are numbered by element in the order of the structure's list, and are given only where an element's atoms differ by 0.05 e or more.", "A Bader charge is not an oxidation state: in a salt it's usually smaller, and in an alloy it also counts how the atoms share the space.", "Our own script averages the atoms' charges, and gives any maximum of the density on a bond between two like atoms of a non-metal or metalloid to those atoms.", "The remaining notes are on the crystal's structure and ground state.", "In a wide-gap oxide of Ti, V, Nb, Ta, Mo or W, the gap in r²SCAN is typically 0 to 15% below the measured edge of absorption, by our tests."], "caution": "The crystal's structure or ground state is in some doubt; see the notes after the results.", "values": {"mean_charges_e": {"Zr": 2.7, "Ti": 2.35, "O": -1.26}, "charges_of_unlike_sites_e": {"O1": -1.29, "O2": -1.2, "O3": -1.26, "O4": -1.3, "O5": -1.3, "O6": -1.27, "O7": -1.3, "O8": -1.23, "O9": -1.27, "O10": -1.27, "O11": -1.32, "O12": -1.22, "O13": -1.22, "O14": -1.25, "O15": -1.22, "O16": -1.27}, "mean_basin_volumes_Å3": {"Zr": 10.0, "Ti": 7.0, "O": 12.2}}, "structure": {"cell": {"a": 4.911, "b": 5.388, "c": 10.003, "alpha": 94.71, "beta": 92.35, "gamma": 91.24}, "sites": [["Zr", "1a", 0, 0, 0], ["Zr", "1a", 0.0196, 0.0174, 0.5008], ["Zr", "1a", 0.4355, 0.5022, 0.0041], ["Zr", "1a", 0.9476, 0.577, 0.7198], ["Ti", "1a", -0.0239, 0.5894, 0.2366], ["Ti", "1a", 0.4733, 0.4774, 0.4781], ["Ti", "1a", 0.4938, 0.1166, 0.7422], ["Ti", "1a", 0.521, 0.0763, 0.2339], ["O", "1a", 0.177, 0.6934, 0.8918], ["O", "1a", 0.2146, 0.665, 0.3951], ["O", "1a", 0.2295, 0.8801, 0.6532], ["O", "1a", 0.177, 0.332, 0.1395], ["O", "1a", 0.2722, 0.8297, 0.145], ["O", "1a", 0.2344, 0.1976, 0.8783], ["O", "1a", 0.237, 0.3633, 0.6153], ["O", "1a", 0.3112, 0.1639, 0.3842], ["O", "1a", 0.6568, 0.1757, 0.0735], ["O", "1a", 0.6657, 0.4201, 0.8334], ["O", "1a", 0.7238, 0.2316, 0.594], ["O", "1a", 0.7102, 0.4109, 0.3192], ["O", "1a", 0.7397, 0.9183, 0.8191], ["O", "1a", 0.7392, 0.7098, 0.5561], ["O", "1a", 0.7993, 0.9163, 0.3145], ["O", "1a", 0.7855, 0.6845, 0.081]], "relaxed_in": "r²SCAN", "starting_structure": "a calculated one from the Materials Project"}, "ground_state": {"method": "r²SCAN", "program": "our DFT code", "energy_above_hull_meV_per_atom": 21, "magnetic_order": "none"}, "notes_on_the_results": {"notes": ["The remaining notes are on the crystal's structure and ground state.", "The crystal's relaxation moved far from the starting structure.", "Another structure of this formula, one from Alexandria in space group P2/c, lies 17 meV per atom below the crystal."]}, "run_times": {"this_property": ["Our DFT code, r²SCAN single point with Bader charges (24 atoms, 150 k-points): 32 s on 16 vCPUs (AMD EPYC)."]}}